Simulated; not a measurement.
{"formula": "Ta2Pd9Te", "space_group": "P4/mmm", "property": "plasma frequency and Fermi velocity", "method": {"name": "r²SCAN", "program": "The DFT code and BoltzTraP2 26.3.1", "known_error": "In our tests on 28 metals, its plasma frequencies missed the measured ones by 13% in the median and were mostly too high, most of all in the magnets Fe and FeSn, at 1.7 and 2.6 times the measured."}, "notes": ["BoltzTraP2 interpolated the bands from 126 irreducible k-points. The sums over the Fermi surface are at 300 K, without spin–orbit coupling. The plasma frequency is Drude's, unscreened. All electrons are taken to have one mean free path λ, which isn't calculated. Correlations that make electrons heavier are left out."], "values": {"plasma_frequency_eV": 2.54, "rms_fermi_velocity_1e5_m_per_s": 4.73, "resistivity_times_mean_free_path_1e-16_ohm_m2": 38.3, "lowest_plasma_frequency_eV": 1.87, "highest_plasma_frequency_eV": 2.81, "resistivity_times_mean_free_path_along_best_axis_1e-16_ohm_m2": 30.2, "resistivity_times_mean_free_path_along_worst_axis_1e-16_ohm_m2": 82.2}, "structure": {"cell": {"a": 3.954, "c": 12.237}, "sites": [["Ta", "2g", 0, 0, 0.3326], ["Pd", "1c", 0.5, 0.5, 0], ["Pd", "2e", 0, 0.5, 0.5], ["Pd", "2h", 0.5, 0.5, 0.3444], ["Pd", "4i", 0, 0.5, 0.1877], ["Te", "1a", 0, 0, 0]], "relaxed_in": "r²SCAN", "starting_structure": "a calculated one from the Alexandria database"}, "ground_state": {"method": "r²SCAN", "program": "dft", "energy_above_hull_meV_per_atom": 47, "magnetic_order": "none"}, "notes_on_the_results": {"notes": ["The plasma frequency is 2.81 eV in the ab plane and 1.87 along c, with a root mean square of 2.54. On their own k-mesh, these sums have 0.18 states per eV and atom at the Fermi level.", "The resistivity times λ is 30.2 × 10⁻¹⁶ Ω m² in the ab plane and 82.2 along c, with a harmonic mean of 38.3."]}, "run_times": {"this_property": ["r²SCAN single point with band energies (12 atoms, 256 k-points, bands at 56 k-points): 24 s on 4 vCPUs (AMD EPYC).", "r²SCAN single point with band energies, 2 runs (12 atoms, 256 k-points): 12 s (bands at 126 k-points) and 25 s (bands at 320 k-points) on 16 vCPUs (AMD EPYC).", "BoltzTraP2, band interpolation and Boltzmann transport, 2 runs (12 atoms, 5 bands): 4 s (56 irreducible k-points) and 5 s (126 irreducible k-points) on 4 vCPUs (AMD EPYC).", "Together these used 12 vCPU-minutes."]}}